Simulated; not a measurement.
{"formula": "NaPuI4", "space_group": "C2/m", "property": "effective masses", "method": {"name": "r²SCAN+rVV10 without spin–orbit coupling or phonons, as the bare bands' conductivity masses, averaged over each edge's carriers at 300 K", "program": "The DFT code and BoltzTraP2 26.3.1"}, "notes": ["The layers lie in the bc plane.", "A carrier's mass is the harmonic mean over directions.", "The distance to the next band is the least at one k-point, among the states within 0.1 eV of the edge.", "The masses are averaged over magnetic domains.", "The moments are held in their order, which a real crystal may have lost at 300 K. Another order, even of nearly the same energy, can halve or double a heavy mass.", "Values are capped at 50 mₑ. A heavier mass is only rough, and the interpolation's noise can make it far too light.", "In reality an actinide's 5f bands are much changed by spin–orbit coupling and by correlation, which are left out, so the figures for any edge that is made of them are only a rough guide.", "The remaining notes are on the crystal's structure and ground state.", "A partly filled 5f shell has several states in r²SCAN, and a calculation can end in one that is up to 0.1 eV per atom above the lowest, with another gap and another ranking of the magnetic orders.", "r²SCAN puts the filled 5f levels of plutonium too high and the empty ones too low, so the real gap may be much wider than r²SCAN's, as it was by 1.5 to 2 eV in our tests of three dioxides.", "With spin–orbit coupling a gap in r²SCAN+rVV10 is usually too narrow, so it needn't be nearer the real one than the gap without.", "r²SCAN+rVV10 can choose the wrong magnetic order, or give one to a crystal that really has none."], "caution": "Some of these results are doubtful; see the notes after them.", "values": {"electron_mass_mₑ": "over 50", "electron_masses_by_direction_mₑ": {"along b": "over 50", "at 5° from a": "over 50", "at 5° from the normal to the ab plane": "over 50"}, "electron_mass_within_layers_mₑ": "over 50", "electron_density_of_states_mass_mₑ": 20, "effective_density_of_conduction_states_at_300_K_per_cm3": 2.3e+21, "distance_to_the_next_conduction_band_of_its_spin_eV": 0.08, "hole_mass_mₑ": "over 50", "hole_masses_by_direction_mₑ": {"along b": "over 50", "at 4° from the normal to the bc plane": "over 50", "at 4° from c": "over 50"}, "hole_mass_within_layers_mₑ": "over 50", "hole_density_of_states_mass_mₑ": 26, "effective_density_of_valence_states_at_300_K_per_cm3": 3.3e+21, "distance_to_the_next_valence_band_of_its_spin_eV": 0.11}, "structure": {"cell": {"a": 14.148, "b": 4.548, "c": 7.74, "beta": 100.3}, "sites": [["Na", "2a", 0, 0, 0], ["Pu", "2d", 0, 0.5, 0.5], ["I", "4i", 0.1287, 0, 0.385], ["I", "4i", 0.3749, 0, 0.1353]], "relaxed_in": "r²SCAN+rVV10", "starting_structure": "a calculated one from the Alexandria database"}, "ground_state": {"method": "r²SCAN+rVV10", "program": "dft", "energy_above_hull_meV_per_atom": 19, "magnetic_order": "antiferromagnetic"}, "notes_on_the_results": {"notes": ["Electrons: 73 mₑ along b, 140 at 5° from a and 350 at 5° from the normal to the ab plane, with a harmonic mean of 130. Within the layers the mass runs from 73 mₑ along b to 320 along c, with a harmonic mean of 120. Their density-of-states mass, with all bands and valleys, is 20.5 mₑ. At the edge's own wavevector, the next band of its spin lies 0.14 eV higher. Among the states within 0.1 eV of the edge, that vertical distance falls to about 0.08 eV.", "Holes: 1300 mₑ along b, 1500 at 4° from the normal to the bc plane and 2800 at 4° from c, with a harmonic mean of 1700. Within the layers the mass runs from 1300 mₑ along b to 2800 along c, with a harmonic mean of 1800. Their density-of-states mass, with all bands and valleys, is 25.9 mₑ. At the edge's own wavevector, the next band of its spin lies 0.22 eV lower. Among the states within 0.1 eV of the edge, that vertical distance falls to about 0.11 eV.", "HSE06 puts a band edge in another valley, so the masses may differ from these.", "The gap of these bands, 1.00 eV, is well under HSE06's, 2.79, so their edges may be other states than the real ones, or have other shapes.", "The magnetic cell is twice as large as the crystal's primitive cell. That folds the bands, so the next band can be the same one, brought from another wavevector.", "The remaining notes are on the crystal's structure and ground state.", "The ground state's moments on plutonium are the spins alone, without the orbital moments that spin–orbit coupling brings. The real moments on plutonium, and their order, may be quite different, or they may vanish."], "on_the_method": {"known_error": "We have no test on magnets or on bands as narrow as its electrons' and holes', whose masses depend strongly on the functional, and whose real carriers often hop as small polarons."}}, "run_times": {"this_property": ["r²SCAN+rVV10 single point with band energies, 4 runs (12 atoms, 96 k-points, spin-polarised): from 12 min (bands at 320 k-points) to 16 min (bands at 61 k-points) on 16 vCPUs (Intel Xeon), summing to 53 min.", "BoltzTraP2, band interpolation and Boltzmann transport (12 atoms, 12 bands, 68 irreducible k-points): 4 s on 4 vCPUs (AMD EPYC).", "Together these used 14 vCPU-hours."]}}